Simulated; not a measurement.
{"material": "amorphous SiO₂/largely crystalline HfO₂ with an oxide layer of 50% Pb and 50% Ti", "family": "dipole layers between amorphous silica and largely crystalline hafnia", "design": {"dopant": "Ti", "codopant": "Pb", "share": 50}, "added_cations_1e14_per_cm2": {"Pb": 3.63, "Ti": 3.63}, "method": "Learned potentials made this structure. NEP89 quenched the two films, and PET-MAD relaxed them, and then, with every mass set to 25 u, melted the middle of the stack at 5000 K, held it at 3200 K for 4.5 ps, cooled it to 1400 K in 9 ps and then to 100 K, and relaxed it. r²SCAN at 500 eV (PAW, Γ point, dipole correction) then relaxed it for up to 12 steps, towards 0.12 eV/Å. Atoms tagged 0 stayed where the potentials put them, and those tagged 2 moved as one body. The undoped stacks' and crystalline oxides' values were calculated beforehand in the DFT code, with the same PAW files. A threshold shift is the vacuum step of a blank, which is the same stack with a layer of HfO₂, less this stack's.", "check_against_measurements": "This method missed its check: for six elements, differences between mean shifts were 0.32 V off, where 0.25 was allowed and predicting no change gives 0.44. That supports a large change's direction, and not its size. The other quantities are unchecked. No measured shift was compared for Pb. Measured with Ti alone, in other stacks: about +0.25 V for 1 nm of its oxide (Maeng et al., Applied Physics Letters 96, 082905, 2010).", "limits": "There is no silicon channel, gate metal or fixed charge, and the layer was put at the interface by hand. The potentials have no explicit long-range electrostatics. PET-MAD's energies favour large dipoles more than r²SCAN's do, so it probably exaggerates differences between layers. The slab's free faces can set its gap. The melt's height is fixed by an assumed volume for each oxide, which the added thickness mostly repeats.", "note": "This is one small glass. Its step scatters from glass to glass by 0.6 to 1.2 V, depending on the layer, so only the mean of many is a prediction. A state's shares are as the DFT code divides it among the atoms, and another division would give other shares.", "zero_of_the_shifts": "The blank only adds HfO₂ to HfO₂, which should shift nothing, yet its vacuum step lies 0.26 ± 0.05 V from that of the stack with no layer, for an unknown cause. So the zero of these shifts is unsure by about that much, and those from the blank were mostly more negative than the measured ones.", "threshold_shift_of_all_cells_V": {"mean": -0.456, "standard_error": 0.061, "cells": 127, "mean_from_the_stack_with_no_layer": -0.196}, "r2SCAN": {"vacuum_step_hafnia_less_silica_eV": -1.352, "slab_gap_eV": 3.293, "highest_filled_state_shares": {"O": 0.75, "Si": 0.01, "Hf": 0.02, "Ti": 0.02, "Pb": 0.2}, "lowest_empty_state_shares": {"O": 0.22, "Si": 0.0, "Hf": 0.04, "Ti": 0.72, "Pb": 0.02}, "threshold_shift_V": -0.141, "largest_force_left_eV_per_angstrom": 0.108, "dopants": {"Pb": {"effective_coordination_number": 4.48, "oxygen_bond_angstrom": 2.454, "share_of_its_oxygens_on_Si": 0.13, "share_of_its_oxygens_on_Hf": 0.67}, "Ti": {"effective_coordination_number": 4.3, "oxygen_bond_angstrom": 1.885, "share_of_its_oxygens_on_Si": 0.12, "share_of_its_oxygens_on_Hf": 0.71}}, "Si_O_Si_bridges": 45, "oxygens_on_one_Si": 6, "O_O_bonds": 0}, "HSE06_on_that_structure": {"vacuum_step_hafnia_less_silica_eV": -1.474, "slab_gap_eV": 4.313}, "structure_from_the_learned_potentials": {"cell_angstrom": [10.5, 10.5, 29.0], "elements": "O Si Si O O Si Si O O Si O O Si O O O O O Si O O O O O O O O O Si O O Si O O O Si Si O O O Si O O O Si O O Si O O Si Si Si O Si O O O O Si O O Si Si Si O Si Si O O O O Hf Hf O Hf Hf O O O Hf Hf O O O O O O O O O O Hf O O O Hf Hf Hf O O O O O O Hf O Hf O O O O O O O O O Hf Hf Hf O O O Hf O O O Hf O O Hf Hf Hf O O Hf O O Hf O O Hf O Hf Ti O O Ti Pb O O O O O Pb O Pb O Ti Ti Pb O O O", "tags": "10001011111010010011000010101010111011110000100001011100011010100010011012111211221212221212222112122111222112121122222121111112121121222211112211111111111111111111", "positions_angstrom": [[10.416, 10.49, 9.979], [2.773, 7.508, 5.95], [5.548, 6.995, 6.754], [3.584, 1.217, 7.695], [2.662, 1.984, 9.991], [3.217, 6.475, 8.461], [10.423, 4.838, 10.406], [3.036, 3.231, 12.312], [4.164, 10.328, 9.973], [4.589, 10.008, 11.523], [8.243, 2.531, 9.059], [2.497, 7.604, 7.55], [0.925, 10.489, 14.277], [8.548, 8.969, 5.792], [0.393, 4.509, 6.529], [9.901, 8.59, 11.75], [6.854, 7.806, 7.266], [10.115, 5.268, 8.892], [3.904, 1.249, 9.266], [4.452, 8.426, 11.642], [9.142, 8.653, 8.363], [6.147, 5.694, 5.993], [2.276, 0.732, 5.563], [8.913, 0.657, 7.33], [1.32, 4.087, 10.511], [10.33, 0.14, 5.185], [0.818, 0.123, 12.611], [8.212, 4.478, 7.236], [10.158, 10.177, 11.583], [4.796, 1.503, 5.413], [9.206, 3.966, 11.017], [2.027, 4.667, 6.483], [3.14, 6.712, 10.079], [8.741, 0.321, 12.006], [5.243, 2.12, 9.611], [0.05, 9.358, 8.783], [5.356, 3.736, 9.42], [3.78, 0.386, 12.598], [6.157, 10.32, 11.841], [1.88, 7.871, 11.971], [6.69, 4.342, 6.693], [7.545, 0.778, 5.069], [4.416, 7.71, 5.798], [2.776, 3.269, 6.073], [7.373, 0.617, 11.197], [5.593, 3.934, 7.836], [2.401, 5.958, 5.515], [9.656, 5.201, 7.345], [9.346, 6.672, 6.734], [7.25, 2.211, 11.463], [8.824, 0.057, 5.798], [2.746, 3.414, 10.753], [0.539, 7.648, 11.11], [0.795, 8.131, 9.577], [1.202, 10.078, 5.89], [2.55, 5.073, 7.971], [4.798, 6.534, 8.115], [0.004, 6.158, 11.294], [3.984, 4.266, 10.076], [6.364, 1.635, 5.826], [6.661, 4.346, 10.172], [6.475, 1.238, 7.408], [7.872, 3.301, 10.447], [3.366, 1.736, 6.18], [7.773, 1.135, 8.392], [0.888, 9.844, 7.481], [3.341, 7.266, 11.618], [8.456, 7.984, 7.058], [6.737, 3.186, 5.581], [3.742, 6.343, 12.889], [7.479, 0.162, 9.642], [1.851, 8.677, 5.297], [2.786, 6.354, 18.23], [4.572, 2.137, 23.505], [6.179, 9.641, 20.246], [8.149, 5.759, 19.394], [1.912, 0.767, 18.556], [2.821, 0.989, 23.929], [3.12, 10.468, 17.13], [7.511, 8.405, 15.301], [2.819, 10.055, 22.402], [6.324, 10.053, 22.4], [9.802, 4.668, 20.294], [4.572, 3.39, 21.923], [9.918, 10.195, 14.787], [6.324, 8.68, 23.87], [9.822, 8.679, 23.881], [8.083, 8.642, 21.918], [1.405, 4.909, 18.106], [2.82, 6.241, 23.93], [4.992, 2.018, 14.873], [4.572, 0.666, 22.114], [9.819, 4.799, 22.406], [8.071, 5.918, 22.11], [6.323, 0.988, 23.928], [4.601, 5.815, 18.94], [8.102, 9.002, 19.736], [4.571, 7.388, 23.502], [0.948, 8.429, 19.804], [1.064, 8.642, 21.918], [8.074, 3.392, 21.921], [9.535, 7.375, 19.446], [4.671, 8.224, 18.029], [5.848, 2.092, 19.805], [1.071, 0.669, 22.113], [2.818, 4.801, 22.408], [4.57, 5.915, 22.115], [1.099, 3.717, 19.74], [6.851, 7.188, 19.98], [6.323, 3.43, 23.876], [2.274, 10.039, 20.04], [8.074, 0.669, 22.11], [1.693, 8.141, 17.869], [2.744, 7.362, 20.036], [1.07, 3.39, 21.926], [2.817, 8.681, 23.87], [6.321, 6.24, 23.929], [8.074, 2.136, 23.504], [6.321, 4.802, 22.405], [6.3, 7.612, 16.615], [4.573, 8.64, 21.918], [8.224, 0.886, 19.166], [2.829, 4.642, 20.351], [5.415, 3.745, 15.78], [2.788, 6.608, 16.151], [9.93, 9.755, 20.328], [7.47, 8.849, 17.866], [8.073, 7.388, 23.501], [8.196, 3.75, 18.446], [9.817, 3.428, 23.88], [7.684, 2.644, 20.002], [4.571, 3.742, 19.565], [1.068, 7.389, 23.503], [0.268, 2.06, 19.075], [9.818, 6.236, 23.93], [9.822, 10.05, 22.404], [9.821, 0.985, 23.931], [1.069, 5.916, 22.114], [4.915, 7.751, 19.943], [9.788, 5.532, 15.865], [7.374, 3.797, 15.452], [3.405, 1.932, 13.731], [2.821, 3.43, 23.881], [1.071, 2.135, 23.508], [2.996, 8.836, 16.336], [7.641, 6.069, 17.461], [4.558, 8.303, 15.457], [8.58, 4.403, 16.585], [7.618, 0.116, 14.574], [4.931, 3.457, 17.619], [5.586, 5.899, 15.597], [1.724, 1.379, 14.647], [6.536, 4.543, 20.292], [9.848, 2.926, 16.62], [5.951, 0.436, 18.066], [7.957, 0.9, 16.636], [9.671, 8.263, 16.226], [0.188, 0.054, 17.551], [9.409, 1.346, 17.614], [3.976, 6.219, 14.743], [1.077, 4.223, 15.826], [2.856, 2.43, 19.173], [1.848, 9.276, 14.938], [3.713, 4.391, 14.803]]}, "structure_after_r2SCAN": {"cell_angstrom": [10.5, 10.5, 29.0], "elements": "O Si Si O O Si Si O O Si O O Si O O O O O Si O O O O O O O O O Si O O Si O O O Si Si O O O Si O O O Si O O Si O O Si Si Si O Si O O O O Si O O Si Si Si O Si Si O O O O Hf Hf O Hf Hf O O O Hf Hf O O O O O O O O O O Hf O O O Hf Hf Hf O O O O O O Hf O Hf O O O O O O O O O Hf Hf Hf O O O Hf O O O Hf O O Hf Hf Hf O O Hf O O Hf O O Hf O Hf Ti O O Ti Pb O O O O O Pb O Pb O Ti Ti Pb O O O", "tags": "10001011111010010011000010101010111011110000100001011100011010100010011012111211221212221212222112122111222112121122222121111112121121222211112211111111111111111111", "positions_angstrom": [[10.381, 10.49, 9.965], [2.773, 7.508, 5.95], [5.548, 6.995, 6.754], [3.584, 1.217, 7.695], [2.633, 1.946, 9.957], [3.217, 6.475, 8.461], [10.416, 4.83, 10.403], [2.955, 3.135, 12.286], [4.126, 10.276, 9.935], [4.527, 9.95, 11.49], [8.245, 2.524, 9.066], [2.497, 7.604, 7.55], [0.797, 10.375, 14.242], [8.548, 8.969, 5.792], [0.393, 4.509, 6.529], [9.884, 8.56, 11.713], [6.854, 7.806, 7.266], [10.115, 5.268, 8.892], [3.89, 1.218, 9.262], [4.463, 8.36, 11.629], [9.142, 8.653, 8.363], [6.147, 5.694, 5.993], [2.276, 0.732, 5.563], [8.913, 0.657, 7.33], [1.293, 4.047, 10.482], [10.33, 0.14, 5.185], [0.744, 0.114, 12.586], [8.212, 4.478, 7.236], [10.099, 10.153, 11.556], [4.796, 1.503, 5.413], [9.187, 3.977, 11.021], [2.027, 4.667, 6.483], [3.108, 6.685, 10.065], [8.67, 0.258, 11.972], [5.226, 2.093, 9.614], [0.05, 9.358, 8.783], [5.336, 3.712, 9.418], [3.66, 0.288, 12.545], [6.078, 10.334, 11.797], [1.89, 7.883, 11.96], [6.69, 4.342, 6.693], [7.545, 0.778, 5.069], [4.416, 7.71, 5.798], [2.776, 3.269, 6.073], [7.316, 0.609, 11.171], [5.593, 3.934, 7.836], [2.401, 5.958, 5.515], [9.656, 5.201, 7.345], [9.346, 6.672, 6.734], [7.241, 2.2, 11.46], [8.824, 0.057, 5.798], [2.715, 3.367, 10.73], [0.553, 7.642, 11.099], [0.804, 8.135, 9.57], [1.202, 10.078, 5.89], [2.55, 5.073, 7.971], [4.798, 6.534, 8.115], [0.047, 6.142, 11.298], [3.962, 4.227, 10.079], [6.364, 1.635, 5.826], [6.641, 4.325, 10.168], [6.475, 1.238, 7.408], [7.859, 3.298, 10.451], [3.366, 1.736, 6.18], [7.773, 1.135, 8.392], [0.888, 9.844, 7.481], [3.327, 7.224, 11.597], [8.456, 7.984, 7.058], [6.737, 3.186, 5.581], [3.68, 6.201, 12.791], [7.448, 0.155, 9.622], [1.851, 8.677, 5.297], [2.565, 6.161, 18.093], [4.373, 1.989, 23.301], [5.982, 9.496, 20.042], [7.959, 5.622, 19.187], [1.739, 0.634, 18.355], [2.622, 0.841, 23.725], [2.98, 10.302, 16.982], [7.321, 8.252, 15.113], [2.62, 9.907, 22.197], [6.125, 9.905, 22.196], [9.598, 4.51, 20.096], [4.372, 3.242, 21.719], [9.774, 10.07, 14.682], [6.125, 8.532, 23.666], [9.623, 8.531, 23.677], [7.883, 8.494, 21.714], [1.159, 4.746, 17.906], [2.62, 6.093, 23.726], [4.899, 1.831, 14.743], [4.373, 0.518, 21.91], [9.62, 4.652, 22.202], [7.872, 5.77, 21.906], [6.123, 0.84, 23.724], [4.406, 5.664, 18.722], [7.911, 8.868, 19.533], [4.372, 7.24, 23.298], [0.753, 8.293, 19.612], [0.864, 8.494, 21.714], [7.875, 3.244, 21.717], [9.346, 7.234, 19.25], [4.501, 8.099, 17.838], [5.674, 1.943, 19.635], [0.871, 0.521, 21.908], [2.619, 4.653, 22.204], [4.371, 5.767, 21.911], [0.899, 3.565, 19.541], [6.655, 7.041, 19.77], [6.124, 3.282, 23.672], [2.078, 9.914, 19.842], [7.874, 0.521, 21.906], [1.517, 7.976, 17.692], [2.559, 7.23, 19.86], [0.871, 3.243, 21.722], [2.618, 8.533, 23.666], [6.122, 6.092, 23.724], [7.874, 1.988, 23.299], [6.122, 4.654, 22.201], [6.136, 7.454, 16.436], [4.373, 8.492, 21.714], [8.045, 0.741, 18.986], [2.625, 4.519, 20.131], [5.297, 3.568, 15.624], [2.625, 6.409, 16.028], [9.744, 9.614, 20.129], [7.309, 8.701, 17.666], [7.874, 7.24, 23.297], [8.021, 3.61, 18.239], [9.618, 3.28, 23.675], [7.514, 2.504, 19.8], [4.394, 3.585, 19.377], [0.869, 7.241, 23.298], [0.083, 1.907, 18.886], [9.619, 6.088, 23.726], [9.622, 9.902, 22.199], [9.622, 0.837, 23.727], [0.87, 5.768, 21.91], [4.721, 7.612, 19.742], [9.612, 5.389, 15.63], [7.242, 3.639, 15.235], [3.258, 1.814, 13.695], [2.622, 3.282, 23.677], [0.871, 1.987, 23.304], [2.852, 8.653, 16.222], [7.494, 5.928, 17.253], [4.376, 8.079, 15.28], [8.436, 4.248, 16.375], [7.469, -0.018, 14.439], [4.834, 3.268, 17.458], [5.45, 5.712, 15.455], [1.602, 1.246, 14.678], [6.348, 4.396, 20.09], [9.695, 2.777, 16.42], [5.748, 0.32, 17.878], [7.771, 0.795, 16.483], [9.488, 8.083, 16.064], [0.019, -0.101, 17.378], [9.246, 1.205, 17.434], [3.838, 6.044, 14.646], [0.902, 4.084, 15.602], [2.668, 2.305, 18.953], [1.692, 9.118, 14.839], [3.566, 4.189, 14.712]]}, "run_times": ["melt and quench of 2 cells with the learned potential PET-MAD, 64 runs (164 atoms): 3,334 to 6,077 s each on 4 vCPUs (AMD EPYC).", "r²SCAN relaxation, 127 runs (164 atoms): 115 to 1,108 s each on 16 vCPUs (AMD EPYC, Intel Xeon).", "HSE06 single point, 4 runs (164 atoms): 477 to 693 s each on 16 vCPUs (AMD EPYC)."]}